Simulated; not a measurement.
{"material": "KNbO₃/Sr₀.₅Pb₀.₅Hf₀.₅Sn₀.₅O₃ on KNbO₃(001)", "family": "junctions of perovskite oxides", "design": {"substrate": "KNbO3", "face": "001", "first": "KNbO3", "second": "Sr0.5Pb0.5Hf0.5Sn0.5O3"}, "junction": "KNbO₃/Sr₀.₅Pb₀.₅Hf₀.₅Sn₀.₅O₃ on KNbO₃(001)", "structure": "perovskite", "substrate": "KNbO₃", "face": "(001)", "method": {"program": "dft", "version": "0.2.0 for most permittivities and relaxations of superlattices", "settings": "PAW at 520 eV. Each layer is relaxed in r²SCAN as a strained bulk crystal. Its band edges are those of a dielectric-dependent hybrid, which is PBE0 with its share of exact exchange set once to the inverse of the layer's electronic permittivity in r²SCAN. r²SCAN adds the shifts from a finer k-mesh and from spin–orbit coupling. The potentials at the atoms of an r²SCAN superlattice line up the two layers, whose middles are held while the interfaces relax, and the barriers are the mean of its two interfaces'."}, "check_against_measurements": {"summary": "The barrier for holes was compared with five measured junctions (Schafranek et al., 2011; Treske et al., 2015; Baniecki et al., 2017; Kim et al., 2019; Hoffmann et al., 2026), which are too few for a verdict. Two of the five are photoemission values that their authors think 0.3 and 0.4 eV too small, and two more junctions were left out since laboratories disagree. Its mean error was 0.58 eV in a value, more than the measured values' mean size of 0.34 eV, and 0.43 eV in a change between two junctions, which beats predicting no change (0.73 eV) only through one of the five. Two barriers calculated as 1.1 eV were measured as 0.16 and 0.30 eV, and one calculated as −0.54 eV as 0.15 eV. HSE06, which hadn't been chosen beforehand, did better on the same five, with 0.37 eV in a value and 0.16 eV in a change. The barrier for electrons did worse than predicting no change, with a mean error of 1.2 eV on six junctions, whose values were derived from valence offsets and gaps, or from tunnelling fits that their authors call underestimates (Kim et al., 2017 and 2019; Cho et al., 2021). Alloys and the gaps are unchecked.", "properties": {"barrier for holes": {"bar": "missed, with too few cases, an error in a change of 0.43 eV, against a bar of 0.35 and 0.73 for predicting no change, and an error in a value of 0.58 eV, against a bar of 0.17", "least_change_taken_as_resolved": "0.75 eV"}}, "failed": {"barrier for electrons": "an error in a change of 0.83 eV, against a bar of 0.13 and 0.27 for predicting no change"}}, "warnings": "An alloy is one small ordered cell, the interfaces are undoped, and the atoms don't vibrate. Whether a layer could be grown, or would relax its strain, separate or take another structure, is untested. Each bulk layer keeps a centre of inversion, so a ferroelectric is calculated unpolarised. The superlattice's free planes can polarise. In five junctions with a titanate, barring their moves in the plane changed the r²SCAN line-up by up to 0.05 eV. Relaxed in the DFT code's r²SCAN, eleven alloys' lattice constants lay from 0.1% below to 0.8% above the interpolated ones, so an alloy's strains can be out by that much. Two B cations in equal amounts are in rock-salt order, whose gap may be far from a random alloy's. The layers share an AO plane at one interface and a BO₂ plane at the other, and the barriers are the mean of the two. Those planes leave no charge even where the cations' valences differ, so any electron gas is left out.", "definitions": "The barrier for electrons is the second layer's conduction edge less the first's, and that for holes is the first's valence edge less the second's. Of the four methods, the last is the result, and the only one that the check against measurements speaks of. The substrate only sets the lattice in the plane. Strain is positive under tension, against a lattice that in an alloy is interpolated linearly between calculated ones.", "barriers_from_the_first_layer_into_the_second_eV": {"r²SCAN": {"electrons": 2.39, "holes": -0.546}, "HSE06": {"electrons": 2.386, "holes": -0.766}, "dielectric-dependent hybrid": {"electrons": 2.454, "holes": -0.534}, "that hybrid with spin–orbit coupling": {"electrons": 1.808, "holes": -0.533}}, "calculated_alignment": "staggered (type II)", "layers": [{"material": "KNbO₃", "is_an_ordered_model_of_an_alloy": false, "strains_along_the_cell_vectors_in_the_plane_percent": [0.0, 0.0], "principal_strains_in_the_plane_percent": [0.0, 0.0], "strain_along_the_growth_percent": 0.0, "mean_bonds_A": {"Nb–O": 1.998}, "mean_B_O_B_angles_degrees": {"in the plane": 180.0, "across the plane": 180.0}, "electronic_permittivity_r2scan": 5.73, "share_of_exact_exchange": 0.174, "orbitals_of_the_edges_r2scan": {"valence": {"O 2p": 1.0}, "conduction": {"Nb 4d": 1.0}}, "gap_eV": {"r²SCAN": 1.947, "HSE06": 2.828, "dielectric-dependent hybrid": 2.934, "that hybrid with spin–orbit coupling": 2.889}, "structure_before_relaxing_A": {"symbols": ["O", "O", "O", "O", "O", "O", "O", "O", "O", "O", "O", "O", "Nb", "Nb", "Nb", "Nb", "K", "K", "K", "K"], "cell": [[5.652, 0.0, 0.0], [0.0, 5.652, 0.0], [0.0, 0.0, 7.992]], "positions": [[1.2717, 1.5543, -0.199828], [4.0977, 1.2717, 0.199828], [1.5543, 4.3803, -0.199828], [4.3803, 4.0977, 0.199828], [0.28256, 0.0, 1.998], [2.54344, 2.826, 1.998], [1.2717, 1.5543, 4.195828], [4.0977, 1.2717, 3.796172], [1.5543, 4.3803, 4.195828], [4.3803, 4.0977, 3.796172], [-0.28256, 0.0, 5.994], [3.10856, 2.826, 5.994], [0.0, 0.0, 0.0], [2.826, 2.826, 0.0], [0.0, 0.0, 3.996], [2.826, 2.826, 3.996], [2.826, 0.0, 1.998], [0.0, 2.826, 1.998], [2.826, 0.0, 5.994], [0.0, 2.826, 5.994]]}, "structure_after_relaxing_A": {"symbols": ["O", "O", "O", "O", "O", "O", "O", "O", "O", "O", "O", "O", "Nb", "Nb", "Nb", "Nb", "K", "K", "K", "K"], "cell": [[5.652, 0.0, 0.0], [0.0, 5.652, 0.0], [0.0, 0.0, 7.992261]], "positions": [[1.413109, 1.412932, 7.992041], [4.239109, 1.413068, 0.00022], [1.412891, 4.238932, 7.992041], [4.238891, 4.239068, 0.00022], [-0.000508, -0.000347, 1.998065], [2.826508, 2.825653, 1.998065], [1.413109, 1.412932, 3.99635], [4.239109, 1.413068, 3.99591], [1.412891, 4.238932, 3.99635], [4.238891, 4.239068, 3.99591], [5.652508, 0.000347, 5.994196], [2.825492, 2.826347, 5.994196], [0.0, -0.0, 0.0], [2.826, 2.826, 0.0], [0.0, -0.0, 3.99613], [2.826, 2.826, 3.99613], [2.825328, -0.000307, 1.998065], [0.000672, 2.825693, 1.998065], [2.826672, 0.000307, 5.994196], [-0.000672, 2.826307, 5.994196]]}}, {"material": "Sr₀.₅Pb₀.₅Hf₀.₅Sn₀.₅O₃", "is_an_ordered_model_of_an_alloy": true, "strains_along_the_cell_vectors_in_the_plane_percent": [-2.03, -2.03], "principal_strains_in_the_plane_percent": [-2.03, -2.03], "strain_along_the_growth_percent": 2.18, "mean_bonds_A": {"Hf–O": 2.066, "Sn–O": 2.05}, "mean_B_O_B_angles_degrees": {"in the plane": 156.5, "across the plane": 170.6}, "electronic_permittivity_r2scan": 4.73, "share_of_exact_exchange": 0.211, "orbitals_of_the_edges_r2scan": {"valence": {"O 2p": 0.739, "Sn 5p": 0.005, "Pb 6s": 0.248}, "conduction": {"O 2s": 0.147, "O 2p": 0.093, "Hf 6s": 0.01, "Hf 5d": 0.107, "Sn 5s": 0.066, "Pb 6p": 0.569}}, "gap_eV": {"r²SCAN": 3.791, "HSE06": 4.448, "dielectric-dependent hybrid": 4.855, "that hybrid with spin–orbit coupling": 4.164}, "structure_before_relaxing_A": {"symbols": ["O", "O", "O", "O", "O", "O", "O", "O", "O", "O", "O", "O", "Hf", "Sn", "Sn", "Hf", "Sr", "Pb", "Sr", "Pb"], "cell": [[5.652, 0.0, 0.0], [0.0, 5.652, 0.0], [0.0, 0.0, 8.25891]], "positions": [[1.2717, 1.5543, -0.206488], [4.0977, 1.2717, 0.206488], [1.5543, 4.3803, -0.206488], [4.3803, 4.0977, 0.206488], [0.282579, 0.0, 2.064727], [2.543421, 2.826, 2.064727], [1.5543, 1.2717, 4.335943], [4.3803, 1.5543, 3.922967], [1.2717, 4.0977, 4.335943], [4.0977, 4.3803, 3.922967], [-0.282579, 0.0, 6.194182], [3.108579, 2.826, 6.194182], [0.0, 0.0, 0.0], [2.826, 2.826, 0.0], [0.0, 0.0, 4.129455], [2.826, 2.826, 4.129455], [2.826, 0.0, 2.064727], [0.0, 2.826, 2.064727], [2.826, 0.0, 6.194182], [0.0, 2.826, 6.194182]]}, "structure_after_relaxing_A": {"symbols": ["O", "O", "O", "O", "O", "O", "O", "O", "O", "O", "O", "O", "Hf", "Sn", "Sn", "Hf", "Sr", "Pb", "Sr", "Pb"], "cell": [[5.652, 0.0, 0.0], [0.0, 5.652, 0.0], [0.002405, -0.040278, 8.335872]], "positions": [[1.152747, 1.651692, 8.230689], [3.93031, 1.119689, 0.089954], [1.724095, 4.492033, 8.245918], [4.501657, 3.96003, 0.105183], [0.15501, -0.010075, 2.086555], [2.638145, 2.815596, 2.081194], [1.708651, 1.086078, 4.260319], [4.519333, 1.657563, 4.065612], [1.135071, 3.954159, 4.27026], [3.945754, 4.525644, 4.075553], [5.499395, -0.030203, 6.249318], [3.01626, 2.796126, 6.254678], [-0.0, 0.0, -0.0], [2.826, 2.826, -0.0], [0.001202, -0.020139, 4.167936], [2.827202, 2.805861, 4.167936], [2.813527, -0.012842, 2.083016], [0.069298, 2.81767, 2.084052], [2.840877, -0.027436, 6.252856], [-0.066893, 2.794052, 6.25182]]}}], "superlattice": {"thicknesses_A": {"KNbO₃": 22.0, "Sr₀.₅Pb₀.₅Hf₀.₅Sn₀.₅O₃": 27.1}, "atoms_held": [1, 3, 6, 8, 11, 14, 17, 20, 23, 26, 29, 31, 34, 36, 39, 42, 45, 48, 51, 53, 56, 59, 63, 66, 70, 73, 76, 79, 82, 85, 89, 92, 95, 98, 102, 105, 108, 111, 115, 118], "structure_before_relaxing_A": {"symbols": ["O", "O", "O", "O", "O", "O", "O", "O", "O", "O", "O", "O", "O", "O", "O", "O", "O", "O", "O", "O", "O", "O", "O", "O", "O", "O", "O", "O", "O", "O", "O", "O", "O", "Nb", "Nb", "Nb", "Nb", "Nb", "Nb", "Nb", "Nb", "Nb", "Nb", "Nb", "K", "K", "K", "K", "K", "K", "K", "K", "K", "K", "K", "O", "O", "O", "O", "O", "O", "O", "O", "O", "O", "O", "O", "O", "O", "O", "O", "O", "O", "O", "O", "O", "O", "O", "O", "O", "O", "O", "O", "O", "O", "O", "O", "O", "O", "O", "O", "O", "O", "O", "Hf", "Hf", "Hf", "Sn", "Sn", "Sn", "Sn", "Sn", "Sn", "Sn", "Hf", "Hf", "Hf", "Sr", "Sr", "Sr", "Pb", "Pb", "Pb", "Sr", "Sr", "Sr", "Sr", "Pb", "Pb", "Pb"], "cell": [[5.652, 0.0, 0.0], [0.0, 5.652, 0.0], [0.007816, -0.130904, 49.070302]], "positions": [[1.420925, 1.282029, 49.070082], [1.413109, 1.412932, 7.992041], [1.413109, 1.412932, 15.984302], [4.239109, 1.413068, 7.992481], [4.239109, 1.413068, 15.984742], [1.420707, 4.108029, 49.070082], [1.412891, 4.238932, 7.992041], [1.412891, 4.238932, 15.984302], [4.238891, 4.239068, 7.992481], [4.238891, 4.239068, 15.984742], [5.651492, -0.000347, 1.998065], [5.651492, -0.000347, 9.990326], [5.651492, -0.000347, 17.982587], [2.826508, 2.825653, 1.998065], [2.826508, 2.825653, 9.990326], [2.826508, 2.825653, 17.982587], [1.413109, 1.412932, 3.99635], [1.413109, 1.412932, 11.988611], [1.413109, 1.412932, 19.980872], [4.239109, 1.413068, 3.99591], [4.239109, 1.413068, 11.988171], [4.239109, 1.413068, 19.980432], [1.412891, 4.238932, 3.99635], [1.412891, 4.238932, 11.988611], [1.412891, 4.238932, 19.980872], [4.238891, 4.239068, 3.99591], [4.238891, 4.239068, 11.988171], [4.238891, 4.239068, 19.980432], [5.652508, 0.000347, 5.994196], [5.652508, 0.000347, 13.986457], [2.825492, 2.826347, 5.994196], [2.825492, 2.826347, 13.986457], [2.825492, 2.826347, 21.978718], [-0.0, -0.0, 0.0], [5.652, -0.0, 7.992261], [5.652, -0.0, 15.984522], [2.826, 2.826, 7.992261], [2.826, 2.826, 15.984522], [5.652, -0.0, 3.99613], [5.652, -0.0, 11.988391], [5.652, -0.0, 19.980652], [2.826, 2.826, 3.99613], [2.826, 2.826, 11.988391], [2.826, 2.826, 19.980652], [2.825328, -0.000307, 1.998065], [2.825328, -0.000307, 9.990326], [2.825328, -0.000307, 17.982587], [0.000672, 2.825693, 1.998065], [5.652672, 2.825693, 9.990326], [5.652672, 2.825693, 17.982587], [2.826672, 0.000307, 5.994196], [2.826672, 0.000307, 13.986457], [5.651328, 2.826307, 5.994196], [5.651328, 2.826307, 13.986457], [5.651328, 2.826307, 21.978718], [1.150943, 1.6819, 23.957503], [1.153348, 1.641622, 32.293375], [1.155753, 1.601344, 40.629247], [3.930911, 1.109619, 24.15264], [3.933316, 1.069342, 32.488512], [3.935721, 1.029063, 40.824384], [3.93031, 1.119689, 0.089954], [1.722291, 4.522242, 23.972732], [1.724696, 4.481964, 32.308604], [1.727101, 4.441686, 40.644476], [4.502258, 3.94996, 24.167869], [4.504663, 3.909683, 32.503741], [4.507068, 3.869405, 40.839613], [4.501657, 3.96003, 0.105183], [0.155611, -0.020145, 26.149241], [0.158016, -0.060423, 34.485113], [0.160421, -0.100701, 42.820985], [2.638746, 2.805527, 26.14388], [2.641151, 2.765249, 34.479752], [2.643556, 2.724971, 42.815624], [1.709252, 1.076008, 28.323005], [1.711657, 1.035731, 36.658877], [1.714062, 0.995452, 44.994749], [4.519934, 1.647494, 28.128298], [4.522339, 1.607216, 36.46417], [4.524744, 1.566938, 44.800042], [1.135672, 3.94409, 28.332946], [1.138077, 3.903812, 36.668818], [1.140482, 3.863534, 45.00469], [3.946355, 4.515574, 28.138239], [3.94876, 4.475296, 36.474111], [3.951165, 4.435018, 44.809983], [5.497591, 6e-06, 21.976132], [5.499996, -0.040272, 30.312004], [5.502401, -0.08055, 38.647876], [5.504806, -0.120828, 46.983748], [3.016861, 2.786057, 30.317364], [3.019266, 2.745778, 38.653236], [3.021671, 2.705501, 46.989108], [5.652601, -0.01007, 24.062686], [5.655006, -0.050348, 32.398558], [5.657411, -0.090626, 40.73443], [2.826601, 2.81593, 24.062686], [2.829006, 2.775652, 32.398558], [2.831411, 2.735374, 40.73443], [2.826, 2.826, -0.0], [5.653803, -0.030209, 28.230622], [5.656208, -0.070487, 36.566494], [5.658613, -0.110765, 44.902366], [2.827803, 2.795791, 28.230622], [2.830208, 2.755514, 36.566494], [2.832613, 2.715236, 44.902366], [2.814128, -0.022911, 26.145702], [2.816533, -0.063189, 34.481574], [2.818938, -0.103467, 42.817446], [0.069899, 2.807601, 26.146738], [0.072304, 2.767322, 34.48261], [0.074709, 2.727045, 42.818482], [2.839073, 0.002772, 21.97967], [2.841478, -0.037506, 30.315542], [2.843883, -0.077784, 38.651414], [2.846288, -0.118062, 46.987286], [5.585708, 2.783983, 30.314506], [5.588113, 2.743705, 38.650378], [5.590518, 2.703426, 46.98625]]}, "structure_after_relaxing_A": {"symbols": ["O", "O", "O", "O", "O", "O", "O", "O", "O", "O", "O", "O", "O", "O", "O", "O", "O", "O", "O", "O", "O", "O", "O", "O", "O", "O", "O", "O", "O", "O", "O", "O", "O", "Nb", "Nb", "Nb", "Nb", "Nb", "Nb", "Nb", "Nb", "Nb", "Nb", "Nb", "K", "K", "K", "K", "K", "K", "K", "K", "K", "K", "K", "O", "O", "O", "O", "O", "O", "O", "O", "O", "O", "O", "O", "O", "O", "O", "O", "O", "O", "O", "O", "O", "O", "O", "O", "O", "O", "O", "O", "O", "O", "O", "O", "O", "O", "O", "O", "O", "O", "O", "Hf", "Hf", "Hf", "Sn", "Sn", "Sn", "Sn", "Sn", "Sn", "Sn", "Hf", "Hf", "Hf", "Sr", "Sr", "Sr", "Pb", "Pb", "Pb", "Sr", "Sr", "Sr", "Sr", "Pb", "Pb", "Pb"], "cell": [[5.652, 0.0, 0.0], [0.0, 5.652, 0.0], [0.007816, -0.130904, 49.070302]], "positions": [[1.369764, 1.285574, 48.887007], [1.413109, 1.412932, 7.992041], [1.376633, 1.411628, 15.988075], [4.239109, 1.413068, 7.992481], [4.203702, 1.414063, 15.992187], [1.467046, 4.20062, 48.944628], [1.412891, 4.238932, 7.992041], [1.3781, 4.238721, 15.981622], [4.238891, 4.239068, 7.992481], [4.203886, 4.235889, 15.987344], [5.684765, 0.01553, 1.965389], [5.651492, -0.000347, 9.990326], [5.637221, -0.012857, 17.983148], [2.803477, 2.78849, 2.036577], [2.826508, 2.825653, 9.990326], [2.793051, 2.832101, 17.985351], [1.412818, 1.370662, 4.014242], [1.413109, 1.412932, 11.988611], [1.424285, 1.375148, 20.014731], [4.250467, 1.372844, 3.995207], [4.239109, 1.413068, 11.988171], [4.21478, 1.408456, 19.959977], [1.409754, 4.207677, 4.000299], [1.412891, 4.238932, 11.988611], [1.392982, 4.240923, 20.033208], [4.245279, 4.209061, 3.982635], [4.238891, 4.239068, 11.988171], [4.172861, 4.27823, 20.003641], [5.649304, -0.014026, 5.994718], [5.652508, 0.000347, 13.986457], [2.831209, 2.815817, 6.000068], [2.825492, 2.826347, 13.986457], [2.855834, 2.772762, 21.934437], [-0.000614, 0.006643, 0.009633], [5.652, 0.0, 7.992261], [5.77323, -0.001489, 15.985433], [2.826, 2.826, 7.992261], [2.945678, 2.826065, 15.984518], [5.65846, 0.11667, 4.015767], [5.652, 0.0, 11.988391], [5.759366, -0.000167, 19.992308], [2.82777, 2.945749, 3.972751], [2.826, 2.826, 11.988391], [2.939535, 2.824575, 19.989671], [2.833153, 0.025503, 1.98757], [2.825328, -0.000307, 9.990326], [2.878315, -0.000436, 17.965288], [0.004826, 2.856409, 1.979712], [5.652672, 2.825693, 9.990326], [5.708026, 2.824132, 17.982277], [2.828943, 0.024969, 6.003819], [2.826672, 0.000307, 13.986457], [5.652825, 2.853388, 6.002804], [5.651328, 2.826307, 13.986457], [5.694837, 2.838754, 22.024948], [1.21604, 1.62395, 24.076555], [1.153348, 1.641622, 32.293375], [1.154459, 1.599285, 40.617391], [3.96988, 1.14687, 24.112906], [3.933316, 1.069342, 32.488512], [3.932097, 1.024285, 40.808097], [4.207885, 1.320979, -0.105011], [1.704714, 4.503129, 23.935379], [1.724696, 4.481964, 32.308604], [1.722349, 4.436623, 40.670271], [4.441604, 4.021754, 24.119669], [4.504663, 3.909683, 32.503741], [4.499234, 3.875079, 40.857159], [4.321222, 4.21923, -0.027868], [0.1288, -0.121686, 26.151555], [0.158016, -0.060423, 34.485113], [0.144222, -0.01126, 42.827782], [2.667764, 2.87497, 26.146973], [2.641151, 2.765249, 34.479752], [2.661433, 2.676399, 42.820563], [1.707815, 1.079373, 28.280385], [1.711657, 1.035731, 36.658877], [1.734575, 0.977215, 45.018194], [4.521809, 1.65397, 28.095348], [4.522339, 1.607216, 36.46417], [4.546996, 1.580017, 44.887325], [1.128378, 3.943049, 28.352698], [1.138077, 3.903812, 36.668818], [1.118718, 3.837541, 44.950489], [3.935827, 4.531363, 28.175658], [3.94876, 4.475296, 36.474111], [3.952532, 4.438991, 44.806546], [5.56598, 0.017654, 21.933065], [5.511394, 0.016802, 30.311446], [5.502401, -0.08055, 38.647876], [5.56616, -0.2338, 46.995326], [3.010031, 2.757526, 30.316444], [3.019266, 2.745778, 38.653236], [2.952179, 2.782898, 46.982882], [5.671317, -0.003602, 24.082677], [5.655006, -0.050348, 32.398558], [5.653483, -0.094315, 40.732956], [2.831911, 2.823784, 24.065041], [2.829006, 2.775652, 32.398558], [2.831353, 2.730097, 40.73582], [2.829673, 2.829236, -0.016371], [5.650768, -0.027127, 28.231594], [5.656208, -0.070487, 36.566494], [5.666933, -0.110268, 44.910695], [2.828635, 2.805011, 28.225387], [2.830208, 2.755514, 36.566494], [2.837347, 2.710893, 44.910179], [2.826128, -0.012754, 26.124188], [2.816533, -0.063189, 34.481574], [2.819561, -0.110383, 42.8139], [0.070461, 2.868328, 26.124692], [0.072304, 2.767322, 34.48261], [0.076114, 2.670397, 42.824572], [2.898806, 0.013714, 22.035633], [2.832214, -0.02855, 30.308987], [2.843883, -0.077784, 38.651414], [2.851699, -0.13451, 47.039858], [5.584959, 2.751467, 30.307717], [5.588113, 2.743705, 38.650378], [5.621995, 2.783333, 46.976677]]}}, "run_times": ["r²SCAN relaxation of a strained layer in the DFT code, 4 runs (20 atoms): 16 to 94 s each on 16 vCPUs (AMD EPYC, Intel Xeon).", "r²SCAN bands and permittivity of a strained layer in the DFT code, 2 runs (20 atoms): 78 to 200 s each on 16 vCPUs (Intel Xeon).", "r²SCAN, HSE06, dielectric-dependent hybrid and spin–orbit levels of a strained layer in the DFT code, 2 runs (20 atoms): 92 to 297 s each on 16 vCPUs (AMD EPYC).", "r²SCAN relaxation of the superlattice (120 atoms): 430 s on 16 vCPUs (Intel Xeon)."]}